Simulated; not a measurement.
{"film": "amorphous Ga–Zn oxide (Ga:Zn = 1:5)", "defect": "one added H", "series": "Added H atoms in amorphous Ga–Zn oxide (Ga:Zn = 1:5), from site to site", "method": "Plane-wave PAW DFT in our DFT code, at the one k-point (¼, ¼, ¼) and at the film's own fixed lattice. r²SCAN found the structures, with the middle of a smooth cutoff at 330 eV in the searches and then at 540 eV. HSE06, DD-PBE0 and HISS are single points at those structures, at 510 eV. DD-PBE0 has 1/ε∞ = 0.288 of exact exchange, by the film's calculated ε∞, and HISS is a double range-separated hybrid. An even number of electrons was relaxed without spin, and then tested for a lower magnetic state in r²SCAN, but in the hybrids only at saddles with a narrow gap. \"HSE06, relaxed\" is no single point, but has each structure converged again in HSE06. At each charge DFT relaxed starting structures about the site, and for a full shell that stayed there a learned potential proposed more. The lowest form at the site was taken, which needn't be the lowest in the cell. Where hops were searched, it then settled, step by step, into any lower minimum that it reaches with its electrons kept, either over less than 0.2 eV or, if that minimum is no hop away, by a way no higher than its lowest hop. Values are for the settled form unless they say otherwise. H was searched throughout one sphere, of radius 3.5 Å about an O, so its forms lie at different places. At +1 it's a hydroxyl. At −1 it was searched as H⁻ on metal, and separately as a hydroxyl beside two electrons that metals trap within 4.2 Å of the H, and a level takes the lower of those in each method unless it says otherwise. That second search mostly began by drawing two metals together as the O between them made way. It had no learned potential, hops or settling, so how fast its form arises is unknown, and charge 0 wasn't started from it. A hop moves an O or H by over 1.5 Å to another site, or changes what an H is bonded to. It keeps any trapped electrons at every minimum and saddle on its way, and in r²SCAN has a barrier back of at least 0.15 eV. Its barrier is r²SCAN's highest saddle over the start, with no zero-point energy or correction for images. Where it has several, those within 0.1 eV of that one were tested too, and some lower ones, as where its prefactor is large. Its rate adds the waiting time over any of them that lengthens the wait by a quarter or more in some method. An untested one may still be the slowest. A rate is along that one way, and counts no time in any minimum but the start. A hop's end may fall further. A single hop may be undone, so these aren't the activation energies of diffusion. Climbing-image nudged elastic bands (NEBs) ran towards the likeliest neighbouring minima. A saddle was sought at each hump, and any that converged was relaxed down both sides, until saddles, or NEBs with no hump, joined the two ends, or a few rounds had run. The lowest hops found are given, with each sort of end in turn. Rates are from harmonic transition-state theory with quantum modes and no thermal expansion, times Skodje and Truhlar's tunnelling factor for a parabolic barrier. A prefactor is one saddle's rate divided by exp(−barrier/kT), so it includes the zero-point energy, which the barrier leaves out. Every method's rate has r²SCAN's prefactor, in which any other mode within 15 cm⁻¹ of zero counts as 15. The modes are the whole cell's, at the lower cutoff. Structures and charges are r²SCAN's. In, Ga and Zn count as bonded to O within 2.65, 2.35 and 2.5 Å, and to H within 2.45, 2.2 and 2.25. A bond to O is broken or made if it passes that by 0.15 Å on both sides. Coordinates are in Å from the O, the vacant site, the H or the middle of two H.", "film's_making": "The film is modelled by 7 cubic, periodic and stoichiometric cells of 150 atoms, with no surface and no hydrogen of their own. A learned potential cooled each from a melt, at 30 K/ps from 1,900 to 700 K, at no pressure. Most compositions were cooled more slowly, but those like this one then tend to crystallise. 1 more of this film's cells was dropped for beginning to crystallise. r²SCAN relaxed the cells to zero pressure, though a cube keeps a shear stress of about 1 GPa, and aged them: it put a vacancy (neutral, and +2) or a proton at each O, or a hydride beside each metal atom, relaxed, undid that and relaxed again, and kept any form that was over 0.04 eV lower with no O–O or metal–metal bond. A wider search can still find lower ones. A sputtered or ALD film isn't made so, and its structure may differ.", "known_errors": "At 34 sites r²SCAN's search was repeated with twice the effort and another seed. Of their 50 lowest barriers, 37 stayed within 0.05 eV. The rest moved by a median of 24%, and three several-fold, mostly as the defect began in another form. At the full cutoff and with opposite finite differences, 12 hops' r²SCAN prefactors moved by 0.08 of a decade (root mean square; 20%), but the harmonic approximation itself wasn't tested. Converged again in cells eight times as large, in r²SCAN at the lower cutoff, 61 barriers moved by 0.10 eV (root mean square; 12% of their mean), and most where the defect rearranges the film widely. Nine more had saddles whose filled level lay over r²SCAN's conduction edge or within 0.3 eV of it, and at least four of those ionised. Even with their electrons kept at the defect, the nine fell by 25% on average (17% in HSE06 at those structures), and two by over 75%. At the same structures, 31 r²SCAN barriers differed in VASP by 0.05 eV (root mean square; 6%). Against the RPA at the same structures, 36 barriers of defects with H were on average 12% lower in r²SCAN, and 7 to 8% in HSE06 and DD-PBE0, while HISS's scattered by 12%. For 24 of bare vacancies, the root mean square difference was 5% in HSE06 and DD-PBE0, 10% in r²SCAN and 14% in HISS. ", "lab_check": "We found no measurement of single hops in a film, or of H⁻'s, so only H⁺'s long-range diffusion was tested. For H⁺ in crystalline In₂O₃, HSE06's diffusivity at 450 °C was 6 times the measured one, within our bar of 30 times, but its activation energy was 44% (0.21 eV) too high, which misses our bar of 25%. In amorphous InGaZnO₄, HSE06's diffusivity (a geometric mean of eight cells) was off from four measured ones by a factor of 12 (from the logarithms' root mean square), within the bar of 30, being about 12 times too low at 100 °C and 19 times too high at 400. Its activation energy was 54% (0.44 eV) over the slope through those four, which misses the bar of 25%, and the other methods' were 46 to 68% over. The search was widened after the first comparison, in which HSE06 had a factor of 14 and 61%. The four are from one study, by way of a later paper's figure, of films rich in H whose ratio we took to be 1:1:1, and don't lie on one line: deuterium's slope up to 200 °C is 0.89 eV, and H's from 300 °C is 1.29. In crystalline ZnO, where we set no bar as measured slopes disagree, HSE06's diffusivity at 300 °C was about 85 times two measured ones, which traps may lower. Models of films' anneals and transistors' drift that were built on like calculations have missed their tests against measurements.", "cell": {"atoms": "Ga12 Zn60 O78", "side_Å": 12.46, "film's_density_g/cm³": 5.27}, "site": "cell 4, site 143, an O that was chosen at random, apart from its cell's others", "charges": [{"charge": "+1", "start": {"hydrogen_is": "a hydroxyl", "hydrogen": [{"nearest_O_Å": 0.968, "next_O_Å": 2.2, "between_those_O_Å": 3.02, "nearest_O's_metals": "Zn at 2.01 Å (4 O), Zn at 2.03 Å (4 O), Zn at 2.07 Å (4 O)", "Bader_charge_e": 0.57}]}, "search": "23 relaxations at neighbouring places, 40 NEBs and 53 saddles, after pooling with another search in this cell", "hops": [{"hop": "the proton moves to another O", "saddles_on_the_way": 3, "H_moves_Å": [3.21], "film's_change": {"furthest_move": "Zn by 0.98 Å", "move_over_0.5_Å": "2 Zn", "bonds_broken": "2 Zn–O", "bonds_made": "1 Zn–O"}, "saddle": {"its_unstable_mode_moves_most": "H", "hydrogen": [{"nearest_O_Å": 1.211, "next_O_Å": 1.26, "between_those_O_Å": 2.47, "nearest_O's_metals": "Zn at 1.99 Å (4 O), Zn at 2.12 Å (4 O), Zn at 2.22 Å (4 O), Zn at 2.22 Å (4 O)", "Bader_charge_e": 0.6}], "atoms_within_3.5_Å_of_the_moving_H_xyz": "H 0.00 0.00 0.00; O 0.79 0.83 -0.38; O -0.74 -0.90 0.48; Zn -0.92 1.75 -0.80; Zn 0.69 -1.07 1.84; Zn 2.10 -0.71 -1.04; Zn -0.56 -2.45 -0.72; O 0.55 0.73 2.57; Zn 1.97 1.36 1.42; O 2.32 -1.43 0.76; O -2.15 1.85 0.74; O -1.70 0.91 -2.33; Zn -1.34 1.27 2.41; O 1.20 -2.31 -1.64; Zn -2.45 -1.35 1.40; Zn 1.79 1.76 -2.14", "imaginary_wavenumber_cm⁻¹": 936}, "end": {"hydrogen_is": "a hydroxyl", "hydrogen": [{"nearest_O_Å": 0.969, "next_O_Å": 2.24, "between_those_O_Å": 3.19, "nearest_O's_metals": "Zn at 1.96 Å (4 O), Zn at 2.06 Å (4 O), Zn at 2.11 Å (4 O)", "Bader_charge_e": 0.55}]}, "end_over_the_start_eV": {"r²SCAN": 0.23, "HSE06": 0.23, "DD-PBE0": 0.22, "HISS": 0.19}, "barrier_eV": {"r²SCAN": 0.54, "HSE06": 0.54, "DD-PBE0": 0.57, "HISS": 0.65, "HSE06, relaxed": 0.54}, "barrier's_range_across_methods": {"eV": 0.12, "percent_of_their_mean": 21}, "zero-point_change_eV": -0.14, "other_saddles_that_slow_it": [{"over_r²SCAN's_highest_eV": {"r²SCAN": -0.01, "HSE06": 0.0, "DD-PBE0": -0.01, "HISS": -0.05}, "imaginary_wavenumber_cm⁻¹": 65, "zero-point_change_eV": -0.02, "prefactor_THz": {"100 °C": 17.0, "250 °C": 17.0, "400 °C": 16.0}}, {"over_r²SCAN's_highest_eV": {"r²SCAN": -0.04, "HSE06": -0.01, "DD-PBE0": -0.04, "HISS": -0.14}, "imaginary_wavenumber_cm⁻¹": 142, "zero-point_change_eV": 0.0, "prefactor_THz": {"100 °C": 18.0, "250 °C": 20.0, "400 °C": 21.0}}], "rates": {"100 °C": {"prefactor_THz": 600.0, "log10_of_the_rate_per_second": {"r²SCAN": 5.9, "HSE06": 5.7, "DD-PBE0": 5.6, "HISS": 5.0, "HSE06, relaxed": 5.8}, "range_in_decades": 1.0, "H's_rate_over_D's": 1.1}, "250 °C": {"prefactor_THz": 200.0, "log10_of_the_rate_per_second": {"r²SCAN": 7.9, "HSE06": 7.8, "DD-PBE0": 7.7, "HISS": 7.2, "HSE06, relaxed": 7.8}, "range_in_decades": 0.7, "H's_rate_over_D's": 1.1}, "400 °C": {"prefactor_THz": 110.0, "log10_of_the_rate_per_second": {"r²SCAN": 9.0, "HSE06": 8.9, "DD-PBE0": 8.8, "HISS": 8.5, "HSE06, relaxed": 9.0}, "range_in_decades": 0.5, "H's_rate_over_D's": 1.2}}, "notes": ["At the end, relaxing in HSE06 led to another structure, with a move of 1.2 Å, so that has no value.", "Its rates, and H's over D's (in r²SCAN), count the other saddles given too, while the barrier and the prefactor beside them are those of r²SCAN's highest alone. A height over it is from single points at both saddles, as the search left them, with spin tested only at a narrow gap. Relaxed HSE06 takes HSE06's."]}, {"hop": "the proton moves to another O", "saddles_on_the_way": 1, "H_moves_Å": [2.69], "film's_change": {"furthest_move": "Zn by 0.98 Å", "move_over_0.5_Å": "6 Zn and 3 O", "bonds_broken": "5 Zn–O", "bonds_made": "2 Zn–O"}, "saddle": {"its_unstable_mode_moves_most": "H", "hydrogen": [{"nearest_O_Å": 0.977, "next_O_Å": 2.1, "between_those_O_Å": 2.84, "nearest_O's_metals": "Zn at 2.00 Å (4 O), Zn at 2.03 Å (4 O), Zn at 2.04 Å (5 O)", "Bader_charge_e": 0.58}], "atoms_within_3.5_Å_of_the_moving_H_xyz": "H 0.00 0.00 0.00; O 0.26 0.89 0.31; O 0.94 -1.86 0.24; Zn 1.55 0.81 -1.25; Zn 0.67 0.29 2.17; Zn -2.21 -0.21 0.78; O -0.96 -0.71 2.29; O 0.47 -0.06 -2.58; O -2.55 0.50 -0.96; Zn -0.61 -2.43 1.25; Zn -0.03 2.89 0.07; Zn -1.50 0.20 -2.49; O -2.16 -2.21 0.11; O 3.24 0.15 -0.79; Zn 2.54 -1.86 1.31; O 2.59 -0.12 2.21; O 1.47 2.82 -1.35", "imaginary_wavenumber_cm⁻¹": 164}, "end": {"hydrogen_is": "a hydroxyl", "hydrogen": [{"nearest_O_Å": 0.996, "next_O_Å": 1.69, "between_those_O_Å": 2.68, "nearest_O's_metals": "Zn at 1.97 Å (4 O), Zn at 1.99 Å (4 O), Zn at 2.02 Å (4 O)", "Bader_charge_e": 0.61}]}, "end_over_the_start_eV": {"r²SCAN": 0.14, "HSE06": 0.13, "DD-PBE0": 0.14, "HISS": 0.14, "HSE06, relaxed": 0.12}, "barrier_eV": {"r²SCAN": 0.85, "HSE06": 0.86, "DD-PBE0": 0.85, "HISS": 0.79, "HSE06, relaxed": 0.86}, "barrier's_range_across_methods": {"eV": 0.07, "percent_of_their_mean": 9}, "zero-point_change_eV": 0.03, "rates": {"100 °C": {"prefactor_THz": 2.8, "log10_of_the_rate_per_second": {"r²SCAN": 0.9, "HSE06": 0.8, "DD-PBE0": 1.0, "HISS": 1.8, "HSE06, relaxed": 0.8}, "range_in_decades": 1.0, "H's_rate_over_D's": 1.2}, "250 °C": {"prefactor_THz": 3.4, "log10_of_the_rate_per_second": {"r²SCAN": 4.3, "HSE06": 4.2, "DD-PBE0": 4.3, "HISS": 4.9, "HSE06, relaxed": 4.2}, "range_in_decades": 0.7, "H's_rate_over_D's": 1.2}, "400 °C": {"prefactor_THz": 3.6, "log10_of_the_rate_per_second": {"r²SCAN": 6.2, "HSE06": 6.1, "DD-PBE0": 6.2, "HISS": 6.6, "HSE06, relaxed": 6.1}, "range_in_decades": 0.5, "H's_rate_over_D's": 1.1}}}, {"hop": "the proton moves to another O", "saddles_on_the_way": 3, "H_moves_Å": [2.9], "film's_change": {"furthest_move": "Zn by 0.89 Å", "move_over_0.5_Å": "3 Zn and 2 O", "bonds_broken": "4 Zn–O", "bonds_made": "2 Zn–O"}, "saddle": {"its_unstable_mode_moves_most": "H", "hydrogen": [{"nearest_O_Å": 1.235, "next_O_Å": 1.26, "between_those_O_Å": 2.47, "nearest_O's_metals": "Zn at 1.98 Å (4 O), Zn at 2.00 Å (4 O), Zn at 2.00 Å (4 O)", "Bader_charge_e": 0.59}], "atoms_within_3.5_Å_of_the_moving_H_xyz": "H 0.00 0.00 0.00; O 0.10 -1.13 -0.50; O 0.18 1.08 0.62; Zn 1.87 -0.56 0.26; Zn -1.76 1.19 0.83; Zn 1.06 2.05 -0.88; Zn -1.32 -2.08 0.54; O -1.77 -0.64 1.82; O 1.61 -1.07 2.04; O -2.46 1.11 -0.98; O 2.70 0.86 -0.55; Zn 0.43 -1.55 -2.40; O 0.25 1.60 -2.61; Zn -0.24 -0.66 3.00; Zn 1.18 1.54 2.47; Zn -2.63 -0.71 -1.76", "imaginary_wavenumber_cm⁻¹": 1111}, "end": {"hydrogen_is": "a hydroxyl", "hydrogen": [{"nearest_O_Å": 0.973, "next_O_Å": 2.33, "between_those_O_Å": 3.25, "nearest_O's_metals": "Zn at 2.02 Å (4 O), Zn at 2.03 Å (4 O), Zn at 2.10 Å (4 O)", "Bader_charge_e": 0.56}]}, "end_over_the_start_eV": {"r²SCAN": 0.27, "HSE06": 0.26, "DD-PBE0": 0.26, "HISS": 0.31, "HSE06, relaxed": 0.26}, "barrier_eV": {"r²SCAN": 0.98, "HSE06": 0.99, "DD-PBE0": 1.03, "HISS": 1.16, "HSE06, relaxed": 0.99}, "barrier's_range_across_methods": {"eV": 0.18, "percent_of_their_mean": 17}, "zero-point_change_eV": -0.13, "rates": {"100 °C": {"prefactor_THz": 750.0, "log10_of_the_rate_per_second": {"r²SCAN": 1.6, "HSE06": 1.5, "DD-PBE0": 1.0, "HISS": -0.8, "HSE06, relaxed": 1.5}, "range_in_decades": 2.4, "H's_rate_over_D's": 5.7}, "250 °C": {"prefactor_THz": 170.0, "log10_of_the_rate_per_second": {"r²SCAN": 4.8, "HSE06": 4.7, "DD-PBE0": 4.3, "HISS": 3.1, "HSE06, relaxed": 4.7}, "range_in_decades": 1.7, "H's_rate_over_D's": 3.2}, "400 °C": {"prefactor_THz": 83.0, "log10_of_the_rate_per_second": {"r²SCAN": 6.6, "HSE06": 6.5, "DD-PBE0": 6.2, "HISS": 5.2, "HSE06, relaxed": 6.5}, "range_in_decades": 1.3, "H's_rate_over_D's": 2.5}}}]}, {"charge": "−1", "start": {"hydrogen_is": "H on metal", "hydrogen": [{"nearest_O_Å": 2.304, "its_metals": "Zn at 1.64 Å (3 O), Zn at 1.72 Å (3 O)", "Bader_charge_e": -0.37}]}, "search": "43 relaxations at neighbouring places, 27 NEBs and 28 saddles", "ionising": "It can give electrons to the conduction band, as it becomes a hydroxyl. In r²SCAN the lowest such way found has its top 1.83 eV over the start. That is only an upper bound, and has no rate, since the band lies well over its true edge at this k-point.", "hops": [{"hop": "H moves among the metals", "saddles_on_the_way": 3, "at_the_highest": "a rearrangement on the way", "H_moves_Å": [1.88], "film's_change": {"furthest_move": "O by 1.31 Å", "move_over_0.5_Å": "1 O and 5 Zn", "bonds_broken": "5 Zn–O", "bonds_made": "2 Zn–O"}, "saddle": {"its_unstable_mode_moves_most": "Zn", "hydrogen": [{"nearest_O_Å": 2.659, "its_metals": "Zn at 1.63 Å (3 O)", "Bader_charge_e": -0.42}], "atoms_within_3.5_Å_of_the_moving_H_xyz": "H 0.00 0.00 0.00; Zn -0.64 0.78 -1.28; Zn 1.70 -1.53 0.64; O -0.35 1.98 1.74; O -1.51 -0.87 -2.06; O 2.84 -0.19 0.05; Zn 2.39 1.21 -1.19; O 0.89 1.57 -2.32; Zn -0.55 -2.61 -1.61; O 0.93 -2.95 -0.42; Zn -2.77 -1.40 -0.64; Zn 0.46 0.94 3.12; O -1.78 -2.91 0.02; O -1.95 2.19 -1.90; O 2.38 2.54 0.37", "imaginary_wavenumber_cm⁻¹": 72}, "end": {"hydrogen_is": "H on metal", "hydrogen": [{"nearest_O_Å": 2.603, "its_metals": "Zn at 1.66 Å (3 O), Zn at 1.74 Å (3 O)", "Bader_charge_e": -0.44}]}, "end_over_the_start_eV": {"r²SCAN": 0.25, "HSE06": 0.26, "DD-PBE0": 0.27, "HISS": 0.27, "HSE06, relaxed": 0.26}, "barrier_eV": {"r²SCAN": 0.41, "HSE06": 0.44, "DD-PBE0": 0.44, "HISS": 0.5, "HSE06, relaxed": 0.44}, "barrier's_range_across_methods": {"eV": 0.1, "percent_of_their_mean": 22}, "zero-point_change_eV": -0.06, "other_saddles_that_slow_it": [{"over_r²SCAN's_highest_eV": {"r²SCAN": -0.02, "HSE06": -0.02, "DD-PBE0": -0.02, "HISS": -0.03}, "imaginary_wavenumber_cm⁻¹": 126, "zero-point_change_eV": -0.07, "prefactor_THz": {"100 °C": 43.0, "250 °C": 31.0, "400 °C": 26.0}}], "rates": {"100 °C": {"prefactor_THz": 22.0, "log10_of_the_rate_per_second": {"r²SCAN": 7.8, "HSE06": 7.3, "DD-PBE0": 7.2, "HISS": 6.5, "HSE06, relaxed": 7.3}, "range_in_decades": 1.3, "H's_rate_over_D's": 1.3}, "250 °C": {"prefactor_THz": 15.0, "log10_of_the_rate_per_second": {"r²SCAN": 9.2, "HSE06": 8.8, "DD-PBE0": 8.8, "HISS": 8.2, "HSE06, relaxed": 8.8}, "range_in_decades": 0.9, "H's_rate_over_D's": 1.2}, "400 °C": {"prefactor_THz": 13.0, "log10_of_the_rate_per_second": {"r²SCAN": 9.9, "HSE06": 9.7, "DD-PBE0": 9.6, "HISS": 9.2, "HSE06, relaxed": 9.7}, "range_in_decades": 0.7, "H's_rate_over_D's": 1.1}}, "notes": ["Its rates, and H's over D's (in r²SCAN), count the other saddle given too, while the barrier and the prefactor beside them are those of r²SCAN's highest alone. A height over it is from single points at both saddles, as the search left them, with spin tested only at a narrow gap. Relaxed HSE06 takes HSE06's."]}, {"hop": "from H on metal to a hydroxyl", "saddles_on_the_way": 1, "H_moves_Å": [1.22], "film's_change": {"furthest_move": "Zn by 0.17 Å"}, "saddle": {"its_unstable_mode_moves_most": "H", "hydrogen": [{"nearest_O_Å": 1.325, "next_O_Å": 3.21, "between_those_O_Å": 4.09, "nearest_O's_metals": "Ga at 1.89 Å (4 O), Zn at 1.99 Å (4 O), Zn at 2.03 Å (4 O)", "its_metals": "Zn at 1.96 Å (3 O), Zn at 2.08 Å (3 O)", "Bader_charge_e": 0.1}], "atoms_within_3.5_Å_of_the_moving_H_xyz": "H 0.00 0.00 0.00; O 0.44 0.64 1.07; Zn -0.02 -0.09 -1.95; Zn -1.22 -1.61 -0.50; Zn 1.58 2.24 0.53; Ga -0.82 1.41 2.27; Zn 1.19 -0.37 2.61; O -3.04 -0.94 -0.38; O -1.34 1.17 -2.74; O -2.41 0.55 2.15; O -0.53 -1.93 -2.64; O -0.95 -3.18 0.51; Zn -2.87 0.50 -1.67; O 1.61 0.42 -2.92; Zn -1.18 2.84 -1.54; O 3.15 1.37 -0.27; O 0.74 3.22 -0.99", "imaginary_wavenumber_cm⁻¹": 1320}, "end": {"hydrogen_is": "a hydroxyl", "hydrogen": [{"nearest_O_Å": 1.007, "next_O_Å": 3.12, "between_those_O_Å": 3.04, "nearest_O's_metals": "Ga at 1.93 Å (4 O), Zn at 2.04 Å (4 O), Zn at 2.09 Å (4 O)", "Bader_charge_e": 0.51}], "trapped_electrons": {"of_the_highest_filled_level": "Zn with 3 O has 16% (and gains 0.49 e), Zn with 3 O has 12% (and gains 0.36 e)", "closest_of_those_metals": "Zn–Zn at 2.45 Å, against 3.29 in the perfect film"}}, "end_over_the_start_eV": {"r²SCAN": 0.44, "HSE06": 0.52, "DD-PBE0": 0.59, "HISS": 0.79, "HSE06, relaxed": 0.51}, "barrier_eV": {"r²SCAN": 0.71, "HSE06": 0.79, "DD-PBE0": 0.85, "HISS": 1.04, "HSE06, relaxed": 0.79}, "barrier's_range_across_methods": {"eV": 0.34, "percent_of_their_mean": 40}, "zero-point_change_eV": -0.12, "rates": {"100 °C": {"prefactor_THz": 1100.0, "log10_of_the_rate_per_second": {"HSE06": 4.4, "DD-PBE0": 3.5, "HISS": 0.9, "HSE06, relaxed": 4.4}, "range_in_decades": 3.4, "H's_rate_over_D's": 3.7}, "250 °C": {"prefactor_THz": 310.0, "log10_of_the_rate_per_second": {"HSE06": 6.9, "DD-PBE0": 6.3, "HISS": 4.4, "HSE06, relaxed": 6.9}, "range_in_decades": 2.5, "H's_rate_over_D's": 2.4}, "400 °C": {"prefactor_THz": 190.0, "log10_of_the_rate_per_second": {"HSE06": 8.4, "DD-PBE0": 7.9, "HISS": 6.5, "HSE06, relaxed": 8.4}, "range_in_decades": 1.9, "H's_rate_over_D's": 1.9}}, "notes": ["At the saddle, in r²SCAN, the highest filled level lies over the conduction edge or within 0.3 eV of it, so in a larger cell the band may take its electrons.", "At the end, in r²SCAN and HSE06, the highest filled level lies over the conduction edge or within 0.3 eV of it, so in a larger cell the band may take its electrons."]}]}], "note_on_the_runs": "A run of rough relaxations has up to four, with the time of all and the steps of the longest.", "run_times": ["rough r²SCAN relaxations of a search, in our DFT code, 18 runs (151 atoms): 201 to 1,708 s each on 4 vCPUs (AMD EPYC, Intel Xeon).", "rough r²SCAN bands, with their saddles and descents, in our DFT code, 33 runs (151 atoms): 209 to 3,382 s each on 8 vCPUs (AMD EPYC, Intel Xeon).", "rough r²SCAN bands, with their saddles and descents, in our DFT code, 34 runs (151 atoms): 146 to 4,349 s each on 4 vCPUs (AMD EPYC, Intel Xeon).", "a rough r²SCAN saddle and its descents, in our DFT code (151 atoms): 427 s on 4 vCPUs (AMD EPYC 9755).", "r²SCAN saddle search and single point, in our DFT code, 6 runs (151 atoms): 155 to 355 s each on 8 vCPUs (AMD EPYC, AMD EPYC 9755, Intel Xeon).", "single points in HSE06, DD-PBE0, HISS, with the search for lower states, in our DFT code, 10 runs (151 atoms): 34 to 60 s each on one H100.", "HSE06 saddle search and single point, in our DFT code, 5 runs (151 atoms): 24 to 44 s each on one H100.", "r²SCAN relaxation and single point, in our DFT code, 5 runs (151 atoms): 142 to 292 s each on 8 vCPUs (AMD EPYC, AMD EPYC 9755, Intel Xeon).", "HSE06 relaxation and single point, in our DFT code, 5 runs (151 atoms): 21 to 32 s each on one H100.", "the whole cell's rough r²SCAN force constants, by finite differences, in our DFT code, 10 runs (151 atoms): 135 to 180 s each on one H100.", "single points in r²SCAN, HSE06, DD-PBE0, HISS, with the search for lower states, in our DFT code, 5 runs (151 atoms): 38 to 45 s each on one H100."]}